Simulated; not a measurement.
{"formula": "SrZrAs2", "space_group": "R-3m", "property": "surface energy and work function", "of": {"face": "(1 0 -1 1)", "termination": "half a plane of Sr, with As at 0.82 Å beneath it as cut"}, "method": {"name": "r²SCAN+rVV10 on a slab", "program": "dft", "known_error": "In our r²SCAN tests, work functions were 0.2 eV too low on average and up to 0.7 (37 faces of 16 crystals), and five elements' mean surface energies within 21% of measurement; compounds' are untested."}, "notes": ["The surface stress is rough: in our test on one face of a metal, it went from 0.8 to 1.9 N/m with the mesh and the thickness.", "The cut leaves half of one plane on each side, and a face that ends in a whole plane can have very different values.", "The cut breaks 10.4 Sr–As (3.08 Å) and 7.0 Zr–As (2.77 Å) bonds per nm², for the two new faces together.", "The slab is bare and stoichiometric. A learned potential (PET-OMat) chose its cut and starting positions, from which r²SCAN+rVV10 relaxed it. A reconstruction may have been missed, and no other thickness was tried."], "caution": "Some of these results are doubtful; see the notes after them.", "values": {"surface_energy_J_per_m2": 1.11, "work_function_eV": 3.08, "tensile_surface_stress_averaged_over_directions_N_per_m": 0.6, "outer_atoms_move_out_from_slab_middle_A": {"Sr": 0.02}}, "structure": {"cell": {"a": 4.025, "c": 21.128}, "sites": [["Sr", "3a", 0, 0, 0], ["Zr", "3b", 0, 0, 0.5], ["As", "6c", 0, 0, 0.2379]], "relaxed_in": "r²SCAN+rVV10", "starting_structure": "a calculated one from the Alexandria database", "slab": {"atoms": 40, "thickness_A": 17.2, "surface_cell": {"a": 7.42, "b": 8.05, "gamma": 74.3}}}, "ground_state": {"method": "r²SCAN+rVV10", "program": "dft", "energy_above_hull_meV_per_atom": 0, "magnetic_order": "none"}, "notes_on_the_results": {"notes": ["Those differ slightly, which adds to the error of any difference between the runs, and can by itself fail a check.", "Another cut of this face gives 1.23 J/m², as the mean of its two sides."]}, "run_times": {"this_property": ["The learned potential PET-OMat, first guess at the structure, which DFT may not use (4 atoms): 8 s on 4 vCPUs (AMD EPYC).", "The learned potential PET-OMat, screening and relaxations of candidate slabs, 3 runs (at most 112 atoms): from 19 s (1 face) to 2.4 min (13 faces) on 16 vCPUs, summing to 3.6 min.", "r²SCAN+rVV10 relaxation in a fixed cell, 4 runs (cell with vacuum): from 15 s (20 atoms, 45 k-points, 4 steps) to 3.1 min (40 atoms, 25 k-points, 6 steps) on 16 vCPUs, summing to 4.8 min.", "r²SCAN+rVV10 single point, 5 runs: from 22 s (8 atoms, 1,120 k-points) to 2.2 min (40 atoms, 56 k-points, cell with vacuum) on 16 vCPUs (AMD EPYC), summing to 4.8 min.", "r²SCAN+rVV10 single point (4 atoms, 2,254 k-points): 57 s on 4 vCPUs (Intel Xeon).", "r²SCAN+rVV10 single point (16 atoms, 112 k-points, cell with vacuum): 45 s on 16 vCPUs (AMD EPYC).", "Together these used 3.8 vCPU-hours.", "These runs were for 4 cuts of its faces together."]}}